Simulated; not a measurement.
{"formula": "Li2U3V2O15", "space_group": "I4_1/amd", "property": "elastic stiffness", "method": {"name": "r²SCAN, from the stresses under small strains with the atoms relaxed, at 0 K", "program": "dft", "known_error": "In our tests of r²SCAN on semiconductors and insulators without moments, the bulk modulus was typically 6% from the measured one (167 crystals), and the shear modulus 4%, mostly too high (57)."}, "notes": ["The values leave out spin–orbit coupling.", "The remaining notes are on the crystal's structure and ground state.", "Where empty 5f levels set the gap, that in r²SCAN can be far narrower than a hybrid functional's, and we haven't tested it against measurement.", "With spin–orbit coupling a gap in r²SCAN is usually too narrow, so it needn't be nearer the real one than the gap without."], "caution": "Some of these results are doubtful; see the notes after them.", "structure": {"origin_choice": 2, "cell": {"a": 7.36, "c": 24.672}, "sites": [["Li", "8e", 0, 0.25, 0.0307], ["U", "4a", 0, 0.75, 0.125], ["U", "8e", 0, 0.25, 0.2895], ["V", "8e", 0, 0.25, 0.1568], ["O", "4b", 0, 0.25, 0.375], ["O", "8e", 0, 0.25, 0.8017], ["O", "16h", 0, 0.0049, 0.2875], ["O", "16h", 0, 0.059, 0.1178], ["O", "16h", 0, 0.0737, 0.548]], "relaxed_in": "r²SCAN", "starting_structure": "a calculated one from the Materials Project"}, "values": {"bulk_modulus_GPa": null, "shear_modulus_GPa": null, "young_modulus_GPa": null, "poisson_ratio": null, "elastically_stable": null, "elastic_constants_GPa": null, "density_g_per_cm3": 5.32}, "ground_state": {"method": "r²SCAN", "program": "dft", "energy_above_hull_meV_per_atom": 0, "magnetic_order": "none"}, "notes_on_the_results": {"notes": ["A strain of about 1% moves atoms by up to 0.33 Å, too far for the stresses to be taken as linear in it, so there are no reliable elastic constants. The crystal is very soft along that motion, or unstable. Atoms of the site Li move furthest, one of them roughly along a, under the strain ε₂ = −1%, ε₅ = +1.5% (x along a and y in the plane of a and b).", "A linear fit to the stresses all the same gives, in GPa, C₁₁ = 162, C₁₂ = 33.4, C₁₃ = 33.4, C₃₃ = 111, C₄₄ = −11.4, C₆₆ = 7.2 (atoms relaxed under strains of about 1%, x along a and y in the plane of a and b). By those the crystal would be mechanically unstable, but such a fit can't show that it is. These numbers may be far off, and don't count as results.", "The remaining notes are on the crystal's structure and ground state.", "The ground state's band edges weren't searched for again with spin–orbit coupling, so its gap with that may be too wide."]}, "run_times": {"this_property": ["r²SCAN relaxation in a fixed cell for the elastic constants, 4 runs (44 atoms, 32 k-points): from 75 s (7 steps) to 4.4 min (9 steps) on 4 vCPUs, summing to 8.9 min."]}}